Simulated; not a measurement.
{"step": "Si3H8* + I* → SiH3SiH2SiH2* + HI*", "face": "TiSi(210)", "about": "Part of a network of reactions for the thermal atomic layer deposition of TiSi on itself. The slab was cut from the crystal at rev-vdW-DF2's lattice (a = 6.520, b = 3.632, c = 4.994 Å), and is 8.2 Å thick, with its lowest 56% of atoms held and Si outermost. In rev-vdW-DF2 it had the lowest surface energy of 38 endings of 9 low-index faces that aren't polar, each in its smallest cell, at chemical potentials midway between those of the film's equilibria with its two neighbouring solids. In rev-vdW-DF2's tests of this slab with Cl, CO and an adatom, a finer k-mesh than the energies' moved an energy of adsorption by up to 0.005 eV (0.3%), a wider cell (where the site was the same) by 0.006 eV (0.4%), and more held layers by 0.03 eV (1.6%), where the percentages are of those energies' mean size.", "method": "Plane-wave PAW DFT in our DFT code. rev-vdW-DF2 made the structures and vibrations, from starts that learned potentials proposed, and r²SCAN+rVV10, optB88-vdW and RPBE are single points on those structures. optB88-vdW is close kin to rev-vdW-DF2, so their agreement shows little, and RPBE has no dispersion, so it binds large fragments too weakly. A star marks what is adsorbed. Each fragment is alone in its cell on a clean face, where a film that grows is crowded and rough. Energies are electronic, with no zero-point energy unless they say so. The slab is Ti32Si32, with its lowest 36 atoms held, in a cell of 0.97 nm² by 25 Å, with a dipole correction. Its k-mesh is 2×2 shifted for structures and 3×3 shifted for energies, which are extrapolated from a Gaussian smearing of 0.2 eV. Each energy had a search for lower electronic states. rev-vdW-DF2's also tested for a magnet, and the other methods have spin only where it found one. Wavenumbers are with the slab held still, so by the reduced mass the stretch of a bond to one of its atoms is too low, by up to about half where that atom is much the lighter. Reactants and products are each at their lowest found, and apart, from runs that aren't among those timed here. For a metal complex that any cycle doses, a whole silane, H2, O2, O3 and N2O, that is only among the forms in which it lands from the gas. Atoms count as bonded within 1.22 times the sum of their covalent radii plus 0.1 Å, and hollows of different stacking aren't told apart.", "search": "The learned potential PET-MAD began 18 scans and 40 guesses with the bonds half made, and refined the lowest, which it also tried at 24 other places. Another learned potential climbed from 32 copies of the lowest tops. DFT tried 1 of the lowest paths, and a lower one may exist. Moves between sites and conformers are taken to be faster than the step. One calculator jumped between all these structures, which is the likely cause of any warning on its trajectory's energy.", "known_errors": ["Against 15 barriers of small molecules on Ru, Rh, Ir and NiAl, derived from measurements (three are those of functionals that match molecular beams, one of them RPBE), the mean absolute error was 0.41 eV (46% of the mean size) in rev-vdW-DF2, 0.50 (55%) in r²SCAN+rVV10, 0.35 (39%) in optB88-vdW and 0.16 (18%) in RPBE. On average rev-vdW-DF2 put the 7 from the gas 0.56 eV (77%) too low, the 5 splittings on the surface 0.29 eV (31%) too low and the 3 recombinations 0.28 eV (22%) too high. In rev-vdW-DF2, 29 differences between them of over 0.2 eV (0.87 on average) were 58% off, and 86% had the right sign. So rev-vdW-DF2 missed our pass mark (0.2 eV and 25%, with differences under 50% off and 85% right in sign). RPBE met it. Trends between faces are barely tested. No measured case had a halogen, a precursor or a large ligand, or was on Mo or a silicide.", "A random 162 steps were searched again on PET-MAD alone, about three times as hard and from another seed. In rev-vdW-DF2 its top was over 0.1 eV lower (about 14% of a typical barrier) in 24, and that much higher in 11. Only 10 of the lower ones were converged saddles that lead to the products, and those were at most 0.5 eV lower.", "As a test of the program alone, VASP made r²SCAN+rVV10 single points on the same structures for 1099 steps of smaller fragments without spin. Its barriers differed from our DFT code's by a mean 0.004 eV (0.6% of their mean size), and by at most 0.03."], "outcome": "The top is a saddle that was converged on DFT's forces, with a negative curvature along its mode. DFT relaxations from its two sides gave the structures before and after it. Those could stop at 0.05 eV/Å, so either may be a shelf and no true minimum.", "top_above_the_reactants_eV": {"rev-vdW-DF2": 1.2, "r²SCAN+rVV10": 1.25, "optB88-vdW": 1.24, "RPBE": 1.22, "range": "0.05 eV, 4% of their mean size (0.05 eV without RPBE)"}, "rates": {"about": "By transition-state theory, at kT/h over the highest in free energy of the top and the two sides, with no tunnelling, diffusion or count of equivalent paths. Where two fragments meet, a constant is per site, and is to be multiplied by both coverages. The adsorbate's atoms vibrate harmonically on a rigid slab, with imaginary modes and those under 50 cm⁻¹ raised to that, which understates the entropy of what is loosely bound.", "°C": [200, 300, 400], "forward": {"rev-vdW-DF2_zero_point_change_to_the_top_eV": -0.11, "rev-vdW-DF2_prefactor_over_the_top_at_300_°C_per_s": "5.5e+12", "log10_rate_constant_per_s": {"rev-vdW-DF2": [1.1, 3.2, 4.7], "r²SCAN+rVV10": [0.6, 2.7, 4.3], "optB88-vdW": [0.6, 2.8, 4.3], "RPBE": [0.9, 3.0, 4.5], "range": [0.5, 0.5, 0.4], "range_without_RPBE": [0.5, 0.5, 0.4]}}, "backward": {"rev-vdW-DF2_zero_point_change_to_the_top_eV": -0.06, "rev-vdW-DF2_prefactor_over_the_top_at_300_°C_per_s": "6.9e+12", "log10_rate_constant_per_s": {"rev-vdW-DF2": [9.5, 10.1, 10.5], "r²SCAN+rVV10": [9.0, 9.7, 10.2], "optB88-vdW": [10.0, 10.5, 10.9], "RPBE": [8.0, 8.9, 9.5], "range": [2.0, 1.6, 1.4], "range_without_RPBE": [1.0, 0.8, 0.7]}}}, "in_rev-vdW-DF2": {"apart": {"Si3H8*": "Si to 1 Si and 2 Ti (×2); H to 1 Ti (×3); Si to 1 Ti", "I*": "I to 2 Ti", "HI*": "I to 1 Ti", "SiH3SiH2SiH2*": "Si to 1 Si and 1 Ti; H to 1 Ti (×3); Si to 1 Si and 2 Ti (×2)"}, "along_the_path": {"before": {"eV_against_the_top_on_the_structures_mesh": -1.21, "parting_Si1–H3_Å": 1.5, "forming_H3–I12_Å": 3.36, "bonded": "Si to 1 Si and 2 Ti (×2); H to 1 Ti (×3); Si to 1 Ti; I to 1 Ti"}, "top": {"eV_against_the_top_on_the_structures_mesh": 0.0, "parting_Si1–H3_Å": 2.34, "forming_H3–I12_Å": 1.73, "bonded": "Si to 1 Si and 2 Ti; H to 1 Ti (×3); Si to 2 Ti; I to 1 Ti"}, "after": {"eV_against_the_top_on_the_structures_mesh": -0.25, "parting_Si1–H3_Å": 5.0, "forming_H3–I12_Å": 1.65, "bonded": "Si to 1 Si and 2 Ti (×2); H to 1 Ti (×3); I to 1 Ti"}}, "at_the_top": {"bonds_to_the_slab_Å": {"Si1–Si(s)": [2.41], "Si1–Ti(s)": [2.59, 2.6], "H4–Ti(s)": [1.91], "Si5–Ti(s)": [2.65, 2.67], "H7–Ti(s)": [1.91], "H11–Ti(s)": [2.01], "I12–Ti(s)": [2.98]}, "own_bonds_Å": {"Si1–H2": 1.5, "Si1–H4": 1.61, "Si1–Si5": 2.72, "Si5–H6": 1.51, "Si5–H7": 1.62, "Si5–Si8": 2.39, "Si8–H9": 1.5, "Si8–H10": 1.5, "Si8–H11": 1.55, "H3–I12": 1.73}, "bader_charge_e": -0.97, "bader_charges_e": {"Si1": 0.85, "Si5": 1.02, "Si8": 1.74, "I12": -0.03}, "work_function_eV": {"clean": 4.59, "with_it": 4.44}, "d_band_centre_of_the_bonded_atoms_when_clean_eV": 1.01, "largest_move_of_a_slab_atom_Å": 0.14, "wavenumbers_cm-1": "140i 33 57 91 104 118 150 187 221 246 272 326 349 385 419 435 471 476 549 554 662 667 743 759 884 1004 1225 1236 1318 1455 1520 1871 2042 2094 2111 2127", "structure_Å": "Si1 0.00 0.00 1.45; H2 -0.03 -0.55 2.85; H3 -0.18 2.18 2.28; H4 1.52 0.51 1.49; Si5 -2.70 0.31 1.58; H6 -2.35 1.18 2.77; H7 -4.25 0.77 1.48; Si8 -2.85 -1.88 2.53; H9 -4.19 -2.45 2.86; H10 -2.02 -1.98 3.78; H11 -2.10 -2.93 1.68; I12 -0.10 3.88 2.56; Ti(s) -1.41 0.12 -0.73; Ti(s) 1.80 0.31 -0.38; Si(s) 0.20 -1.89 -0.04; Ti(s) -4.24 1.34 -0.34; Ti(s) -2.03 -3.07 -0.32; Ti(s) -0.48 4.70 -0.29"}}, "run_times": ["a search for a fragment's poses with the learned potential PET-MAD (75 atoms): 901 s on 16 vCPUs (AMD EPYC).", "a search for a step's saddles with the learned potential PET-MAD (76 atoms): 415 s on 16 vCPUs (AMD EPYC).", "rev-vdW-DF2 search for a saddle and its ends in our DFT code, with the learned potential PET-MAD choosing the steps (76 atoms): 777 s on 16 vCPUs (Intel Xeon).", "rev-vdW-DF2 relaxation of a slab in our DFT code (64 atoms): 52 s on 16 vCPUs (Intel Xeon).", "rev-vdW-DF2 single point on a slab in our DFT code, with a search for lower electronic states, 3 runs (64 to 76 atoms): 60 to 356 s each on 16 vCPUs (AMD EPYC, Intel Xeon).", "r²SCAN+rVV10 single point on a slab in our DFT code, with a search for lower electronic states, 2 runs (64 to 76 atoms): 346 to 400 s each on 16 vCPUs (Intel Xeon).", "optB88-vdW single point on a slab in our DFT code, with a search for lower electronic states, 2 runs (64 to 76 atoms): 35 to 72 s each on 16 vCPUs (AMD EPYC, Intel Xeon).", "RPBE single point on a slab in our DFT code, with a search for lower electronic states, 2 runs (64 to 76 atoms): 32 to 38 s each on 16 vCPUs (AMD EPYC, Intel Xeon).", "searches for saddles and their ends with a learned potential, and not DFT (76 atoms): 36 s on one shared H100.", "rev-vdW-DF2 force constants of an adsorbate by finite differences in our DFT code, 2 runs (76 atoms): 626 to 1,179 s each on 16 vCPUs (Intel Xeon)."]}